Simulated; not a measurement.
{"formula": "Yb2O2Te", "space_group": "P-3m1", "property": "magnetic ground state among collinear orders", "method": {"name": "r²SCAN", "program": "dft", "known_error": "On compounds of Ce, Yb and the actinides in our tests, it told rightly whether a magnet has a net moment or is an antiferromagnet in 29 of 41, and gave moments to 30 of 43 that have no magnetic order. Its competing phases and elements may have used any of our builds. Put on one zero, their energies agreed within 0.13 meV per atom in nine of ten, but about one magnetic run in fifty ended in another state."}, "notes": ["The moments are spins alone, and a site's is that within a sphere whose radius is about 0.4 of its atom's shortest bond.", "The values with spin–orbit coupling rest on a further run, with no atom moved and the spins started along c. All the others leave it out.", "r²SCAN binds trivalent Yb too weakly, by about 0.6 eV for each Yb atom beyond its usual error, and divalent YbCl₂ by 0.4, in our tests against measurement. It also puts Yb's filled 4f levels too high, which narrows the gap of a compound of divalent Yb or closes it.", "r²SCAN can give a metal moments that are too large, or that the real one lacks, and can choose the wrong order."], "caution": "Some of these results are doubtful; see the notes after them.", "structure": {"cell": {"a": 3.768, "c": 7.589}, "sites": [["Yb", "2d", "1/3", "2/3", 0.3195], ["O", "2d", "1/3", "2/3", 0.6178], ["Te", "1a", 0, 0, 0]], "relaxed_in": "r²SCAN", "starting_structure": "a calculated one from the Alexandria database"}, "values": {"magnetic_order": "ferromagnetic", "kind_of_order_is_decided_in_this_method": false, "net_moment_μB_per_formula_unit": 1.45, "magnetisation_T": 0.18, "site_moments_μB": {"Yb": 0.67, "Te": 0.06}, "spin_polarisation_at_fermi_level_percent": -91, "with_spin_orbit": {"sizes_of_spin_moments_μB": {"Yb": 0.5}, "net_spin_moment_μB_per_formula_unit": 1.1}, "without_it_on_the_same_k_points": {"sizes_of_spin_moments_μB": {"Yb": 0.67}, "net_spin_moment_μB_per_formula_unit": 1.36}, "list_of_orders": [{"order": "parallel spins", "energy_meV_per_magnetic_atom": 0}, {"order": "spins opposed in none of the Yb–Yb pairs at 3.50 Å, all at 5.33 Å and all of the bridged Yb–Yb pairs at 6.53 Å", "energy_meV_per_magnetic_atom": 3.4}, {"order": "spins opposed in all of the Yb–Yb pairs at 3.50 Å, none at 5.33 Å and none of the bridged Yb–Yb pairs at 6.53 Å", "energy_meV_per_magnetic_atom": 3.6}]}, "ground_state": {"method": "r²SCAN", "program": "dft", "energy_above_hull_meV_per_atom": 18}, "notes_on_the_results": {"notes": ["By their coarse meshes of k-points, the list's energies can be several meV off.", "The polarisation is averaged over about 0.1 eV, and is negative since it favours the minority spin.", "Another structure of this formula, one built by analogy with a form of Er₂O₂Te, in space group I4/mmm, lies 6 meV per atom below the crystal.", "The magnetic order is undecided, since the lowest states are too close to rank with confidence. One of them has opposed spins and no net moment, and the values are for another. The pairs that Te bridges at over 140° are Yb–Te–Yb at 6.52 Å (180°).", "This is the lowest state found from 13 collinear starts. The list's distances and energies, per Yb, are from rougher runs with fewer k-points, on the structure relaxed from parallel spins. With the full k-points, and relaxed only where that promised a gain, the best other state lies 3.8 meV per Yb higher. The list leaves out further states, from +5.0 up.", "With an open 4f shell on Yb, the crystal may really have a gap: in our tests r²SCAN left none in NaYbS₂, to which HSE06 gave 2.2 eV.", "Spin–orbit coupling takes the ground state's density of states at the Fermi level from 1.81 to 2.81 per eV per atom. So large a change may come from a sharp peak, and is then unreliable."]}}